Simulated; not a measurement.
{"formula": "C16H18N2O", "space_group": "P-1", "property": "Bader charges", "method": {"name": "r²SCAN+rVV10, with Bader's analysis of the density", "program": "our DFT code", "known_error": "In our tests on over 100 crystals, our DFT code's and VASP's mean charges of an element differed by 0.01 e in the median, and by about 0.3 e at most, in perchlorates, where our DFT code's match a calculation with all the electrons."}, "notes": ["Sites are numbered by element in the order of the structure's list, and are given only where an element's atoms differ by 0.05 e or more.", "A Bader charge is not an oxidation state: in a salt it's usually smaller, and in an alloy it also counts how the atoms share the space.", "Our own script averages the atoms' charges, and gives any maximum of the density on a bond between two like atoms of a non-metal or metalloid to those atoms.", "The remaining notes are on the crystal's structure and ground state.", "In a crystal of molecules, the gap in r²SCAN+rVV10 was typically 35 to 45% narrower than by G₀W₀ in our tests."], "values": {"mean_charges_e": {"C": 0.16, "H": 0.07, "O": -1.17, "N": -1.32}, "charges_of_unlike_sites_e": {"C1": -0.04, "C2": -0.06, "C3": -0.05, "C4": -0.05, "C5": 0.39, "C6": -0.04, "C7": -0.04, "C8": -0.04, "C9": -0.02, "C10": 0.41, "C11": -0.05, "C12": 1.87, "C13": -0.06, "C14": -0.02, "C15": -0.02, "C16": 0.44, "H1": 0.04, "H2": 0.07, "H3": 0.06, "H4": 0.04, "H5": 0.06, "H6": 0.44, "H7": 0.05, "H8": 0.03, "H9": 0.01, "H10": 0.07, "H11": 0.05, "H12": 0.01, "H13": 0.02, "H14": 0.06, "H15": 0.02, "H16": 0.04, "H17": 0.02, "H18": 0.07}, "mean_basin_volumes_Å3": {"C": 10.2, "H": 6.6, "O": 13.0, "N": 14.9}}, "structure": {"cell": {"a": 8.7, "b": 9.311, "c": 9.473, "alpha": 112.84, "beta": 101, "gamma": 102.47}, "sites": [["C", "2i", -0.0072, 0.3805, 0.3177], ["C", "2i", 0.0483, 0.5325, 0.7663], ["C", "2i", 0.0747, 0.5851, 0.226], ["C", "2i", 0.1101, 0.0522, 0.8074], ["C", "2i", 0.1581, 0.4085, 0.392], ["C", "2i", 0.1587, 0.0303, 0.6709], ["C", "2i", 0.1718, 0.2044, 0.9428], ["C", "2i", 0.2398, 0.6135, 0.3014], ["C", "2i", 0.2817, 0.5247, 0.3826], ["C", "2i", 0.2681, 0.1615, 0.6658], ["C", "2i", 0.2824, 0.3347, 0.9395], ["C", "2i", 0.2903, 0.2202, 0.4531], ["C", "2i", 0.33, 0.3143, 0.803], ["C", "2i", 0.323, 0.9307, 0.1664], ["C", "2i", 0.4514, 0.8265, 0.8021], ["C", "2i", 0.4422, 0.1017, 0.2782], ["H", "2i", 0.023, 0.9499, 0.8082], ["H", "2i", 0.0413, 0.6532, 0.1613], ["H", "2i", 0.1028, 0.709, 0.6735], ["H", "2i", 0.1124, 0.9123, 0.5647], ["H", "2i", 0.135, 0.222, 0.05], ["H", "2i", 0.1295, 0.3163, 0.5563], ["H", "2i", 0.1771, 0.5569, 0.826], ["H", "2i", 0.2419, 0.8904, 0.2277], ["H", "2i", 0.2478, 0.9296, 0.0592], ["H", "2i", 0.3375, 0.7066, 0.2991], ["H", "2i", 0.3296, 0.4541, 0.0436], ["H", "2i", 0.372, 0.7012, 0.7181], ["H", "2i", 0.3738, 0.9018, 0.8428], ["H", "2i", 0.4099, 0.5473, 0.4418], ["H", "2i", 0.3918, 0.8446, 0.1289], ["H", "2i", 0.4144, 0.4168, 0.8001], ["H", "2i", 0.4715, 0.1763, 0.0941], ["H", "2i", 0.483, 0.8973, 0.6145], ["O", "2i", 0.3467, 0.2127, 0.3298], ["N", "2i", 0.1976, 0.3244, 0.4828], ["N", "2i", 0.3188, 0.1363, 0.5293]], "relaxed_in": "r²SCAN+rVV10", "starting_structure": "a measured one from the Crystallography Open Database"}, "ground_state": {"method": "r²SCAN+rVV10", "program": "our DFT code", "energy_above_hull_meV_per_atom": 158, "magnetic_order": "none"}, "notes_on_the_results": {"notes": ["The remaining notes are on the crystal's structure and ground state.", "Its volume ends 9% smaller than in the measured structure from which it began. The calculation leaves out thermal and zero-point expansion."]}, "run_times": {"this_property": ["Our DFT code, r²SCAN+rVV10 single point with Bader charges (74 atoms, 64 k-points): 31 s on 16 vCPUs (AMD EPYC)."]}}